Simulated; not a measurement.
{"formula": "SrIn2(P2O7)2", "space_group": "C2/c", "property": "band gap", "method": {"name": "HSE06, without phonons or spin–orbit coupling, but for the values that name the coupling", "program": "dft", "known_error": "In our tests on crystals other than halides to which it gave 4 to 6 eV, HSE06 missed 14 measured band gaps by 0.4 eV on average, nearly always too narrow, and 28 edges of absorption by as much, either way."}, "notes": ["Coordinates of k are in the reciprocal axes of the conventional cell."], "values": {"band_gap_eV": 5.85, "gap_type": "indirect", "valence_top_at": "zone-boundary point k = (0.5, 0.5, 0)", "conduction_bottom_at": "Γ", "least_direct_gap_eV": 6.05, "least_direct_gap_at": "Γ", "band_gap_with_spin_orbit_eV": 5.85}, "structure": {"cell": {"a": 16.398, "b": 6.59, "c": 10.183, "beta": 92.24}, "sites": [["Sr", "4e", 0, 0.2194, 0.25], ["In", "8f", 0.1169, 0.2922, 0.6193], ["P", "8f", 0.0785, 0.302, 0.923], ["P", "8f", 0.1774, 0.0325, 0.3572], ["O", "8f", 0.0061, 0.1587, 0.9023], ["O", "8f", 0.0733, 0.4144, 0.0528], ["O", "8f", 0.0877, 0.4369, 0.803], ["O", "8f", 0.1261, 0.1955, 0.4214], ["O", "8f", 0.1405, 0.0055, 0.7186], ["O", "8f", 0.1613, 0.1723, 0.9383], ["O", "8f", 0.2331, 0.4281, 0.6344]], "relaxed_in": "r²SCAN", "starting_structure": "a calculated one from the Open Quantum Materials Database"}, "ground_state": {"method": "r²SCAN", "program": "dft", "energy_above_hull_meV_per_atom": 0, "band_gap_eV": 4.67, "magnetic_order": "none"}, "notes_on_the_results": {"notes": ["Spin–orbit coupling doesn't change the gap in r²SCAN on this structure, and so is taken not to change HSE06's."]}, "run_times": {"this_property": ["HSE06 single point with band energies (42 atoms, 12 k-points, bands at 3 k-points): 35 s on 16 vCPUs (AMD EPYC).", "r²SCAN+SOC single point with band energies (42 atoms, 24 k-points, with a search for the band edges over many further k-points): 51 s on 16 vCPUs (AMD EPYC).", "Together these used 23 vCPU-minutes.", "Of these, the runs added for a study of the band edges with spin–orbit coupling (methods run: r²SCAN+SOC) used 14 vCPU-minutes.", "A calculation may also rest on runs that weren't added for it."]}}